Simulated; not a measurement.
{"formula": "Ba4HfTi3O12", "space_group": "I4mm", "property": "Seebeck coefficient against doping and temperature", "of": {"carriers": "electrons"}, "method": {"name": "Boltzmann equation at a constant relaxation time, on HSE06's bands with spin–orbit coupling, as our own script fitted them to its levels and r²SCAN's", "program": "The DFT code and BoltzTraP2 26.3.1"}, "notes": ["BoltzTraP2 interpolated the bands from 123 k-points that symmetry leaves distinct, and misses further points near the edges by about 1 meV.", "Each mass is that of one parabolic band with as many electrons and the same conductivity or Seebeck coefficient.", "The values without an axis are for grains of all orientations side by side.", "While one sign of carrier conducts, the coefficient depends on how the relaxation time changes with energy, and not on its length. The second set of values has scattering in proportion to the density of states, which in doped crystals missed measurements by more, nearly always falling short, and sometimes had the wrong sign.", "Doping only moves the Fermi level in the static crystal's bands, which is crude at 10²¹ per cm³. Phonon drag and polarons are left out, and whether the crystal can be so doped or so heated isn't calculated.", "The remaining notes are on the crystal's structure and ground state.", "The gap in r²SCAN is typically 20 to 30% too narrow, by our tests."], "caution": "Some of these results are doubtful; see the notes after them.", "values": {"net_doping_per_cm3": [1e+18, 1e+19, 1e+20, 1e+21], "seebeck_coefficient_microvolt_per_K": {"300 K": [-505, -310, -137, -58], "600 K": [-616, -419, -233, -109], "900 K": [-694, -496, -305, -151]}, "seebeck_coefficient_with_scattering_by_density_of_states_microvolt_per_K": {"300 K": [-444, -251, -87, -8], "600 K": [-537, -340, -153, -31], "900 K": [-598, -400, -208, -63]}, "seebeck_coefficient_by_axis_microvolt_per_K": {"a": {"300 K": [-506, -310, -137, -49], "600 K": [-612, -414, -227, -95], "900 K": [-682, -484, -292, -135]}, "c": {"300 K": [-495, -300, -134, -146], "600 K": [-711, -516, -346, -207], "900 K": [-825, -627, -433, -234]}}, "conductivity_over_relaxation_time_1e18_per_ohm_m_s": {"300 K": [0.04, 0.4, 3.9, 30], "600 K": [0.037, 0.36, 3.5, 29], "900 K": [0.033, 0.33, 3.2, 28]}, "conductivity_over_relaxation_time_by_axis_1e18_per_ohm_m_s": {"a": {"300 K": [0.058, 0.58, 5.6, 41], "600 K": [0.052, 0.52, 5.0, 39], "900 K": [0.045, 0.45, 4.4, 35]}, "c": {"300 K": [0.0046, 0.045, 0.41, 8.2], "600 K": [0.0052, 0.052, 0.55, 11], "900 K": [0.0082, 0.083, 0.87, 13]}}, "fermi_level_above_the_conduction_band_bottom_eV": {"300 K": [-0.09, -0.02, 0.06, 0.25], "600 K": [-0.23, -0.11, 0.02, 0.23], "900 K": [-0.41, -0.23, -0.04, 0.19]}, "conductivity_mass_in_electron_masses": {"300 K": [0.7, 0.7, 0.73, 0.93], "600 K": [0.77, 0.77, 0.8, 0.96], "900 K": [0.86, 0.86, 0.88, 1.0]}, "seebeck_mass_in_electron_masses": {"300 K": [1.1, 1.1, 1.2, 1.9], "600 K": [1.3, 1.3, 1.4, 2.0], "900 K": [1.6, 1.6, 1.6, 2.0]}, "highest_power_factor_over_relaxation_time_1e10_W_per_m_K2_s": {"300 K": 10, "600 K": 35, "900 K": 63}, "doping_at_that_power_factor_per_cm3": {"300 K": 1e+21, "600 K": 1e+21, "900 K": 1e+21}, "seebeck_coefficient_at_that_power_factor_microvolt_per_K": {"300 K": -58, "600 K": -109, "900 K": -151}, "with_a_coefficient_of_at_least_100_microvolt_per_K": {"highest_power_factor_over_relaxation_time_1e10_W_per_m_K2_s": {"300 K": 7.3}, "doping_at_that_power_factor_per_cm3": {"300 K": 2e+20}, "seebeck_coefficient_at_that_power_factor_microvolt_per_K": {"300 K": -112}}, "gap_of_these_bands_eV": 3.59}, "structure": {"cell": {"a": 8.061, "c": 8.185}, "sites": [["Ba", "8c", 0.2493, 0.2493, 0], ["Hf", "2a", 0, 0, 0.2527], ["Ti", "2a", 0, 0, 0.7507], ["Ti", "4b", 0, 0.5, 0.2377], ["O", "2a", 0, 0, 0.0001], ["O", "2a", 0, 0, 0.5129], ["O", "4b", 0, 0.5, 0.0154], ["O", "8d", 0.2496, 0, 0.7557], ["O", "8d", 0.2574, 0, 0.2584]], "relaxed_in": "r²SCAN", "starting_structure": "an ordered model of a disordered alloy, made by putting other elements into a structure from the Materials Project or the Crystallography Open Database and relaxing it with the learned potential PET-OMat"}, "ground_state": {"method": "r²SCAN", "program": "dft", "energy_above_hull_meV_per_atom": 8, "magnetic_order": "none"}, "notes_on_the_results": {"notes": ["The bands are r²SCAN's, corrected by a fit to HSE06's own levels at 35 k-points. Near the edges the fit misses a point that is left out of it by about 2 meV, on average.", "The bands have a gap of 3.59 eV, against a gap of 2.50 eV in r²SCAN with spin–orbit coupling.", "Within 0.3 eV of their bottom, the conduction bands have minima at Γ (one valley), at Γ (one valley, 0.20 eV higher) and at Γ (one valley, 0.24 eV higher).", "The highest power factor is sought among the dopings of 10¹⁷ to 10²¹ per cm³ that give the coefficient the carriers' own sign, and leave the Fermi level within 0.5 eV of the gap. At 300, 600 and 900 K it is still rising at one of those limits. At 300 K its coefficient is under 100 μV/K in size, so the carriers' own conduction of heat would leave a poor thermoelectric."], "on_the_method": {"known_error": "In our only tests with gaps over 1 eV in r²SCAN, on three oxides and TiCoSb, whose gaps reach 2.2 eV, it fell short of all 14 measured coefficients, typically by a third."}}, "run_times": {"this_property": ["r²SCAN+SOC single point with band energies, 5 runs (20 atoms, 32 k-points): from 19 s (bands at 5 k-points) to 81 s (bands at 86 k-points) on 16 vCPUs (AMD EPYC), summing to 3.2 min.", "Gaussian-process model of a hybrid's correction to the bands, 3 runs: 2 s each on 4 vCPUs (AMD EPYC), summing to 6 s.", "HSE06+SOC single point with band energies, 3 runs (20 atoms, 16 k-points, light settings): from 1.7 min to 2.7 min (both of those: bands at 9 k-points) on 32 vCPUs (AMD EPYC), summing to 7.0 min.", "BoltzTraP2, band interpolation and Boltzmann transport (20 atoms, 32 bands, 123 irreducible k-points): 12 s on 4 vCPUs (AMD EPYC).", "BoltzTraP2, band interpolation and search for valleys (20 atoms, 32 bands, 123 irreducible k-points): 4 s on 4 vCPUs (AMD EPYC).", "Together these used 4.6 vCPU-hours."]}}